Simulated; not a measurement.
{"property": "core-level binding energies and their shifts (XPS)", "surface": "bare TiN(100)", "species": "What this step leaves on the surface.", "step": "Dissociative adsorption, on bare TiN(100): Hf(NMe₂)₄ dissociates at its bond to NMe₂", "equation": "Hf(NMe₂)₄ → Hf(NMe₂)₃* + NMe₂*", "notation": "A star marks what is bound to the surface. NMe₂ is dimethylamido.", "molecules": ["Hf(NMe₂)₄, tetrakis(dimethylamido)hafnium (TDMAH)"], "structure_from": "r²SCAN+rVV10 in our DFT code relaxed it, after a search with a learned potential. In that functional the step's energy is -2.55 eV, where a negative one is downhill. That doesn't show that the step occurs, and the product may have lower forms.", "series": ["Core levels after a step on several surfaces: Hf(NMe₂)₄ dissociates at its bond to NMe₂, changing the surface", "Core levels after a step on bare TiN(100): M(NMe₂)₄ dissociates at its bond to NMe₂, changing the central atom M", "Core levels after a step on bare TiN(100): HfL₄ dissociates at its bond to L, changing the ligand L", "Core levels after a step on bare TiN(100): a precursor of Hf dissociates at its bond to NMe₂, changing the rest of the precursor", "Core levels after a step on bare TiN(100): Hf(NMe₂)₄ loses one NMe₂ after another, the first as it arrives from the gas, changing the number of ligands already lost"], "slab": "The slab was cut from the bulk crystal, with 4 atomic layers. The lowest 2 are held at the bulk's places. Here its cell has 52 Ti, 56 N, Hf, 8 C and 24 H in all, on 1.16 nm², which makes 0.86 of the added species per nm².", "definition": "A binding energy is the energy that takes one electron out of that atom's core shell, with the other electrons relaxed and the nuclei held, as in the main line of an X-ray photoelectron spectrum (XPS). It counts from the Fermi level. For a shift from a gas, the clean face's work function is added. A shift is this line less the other, so that a positive one is a higher binding energy. Its initial-state part is the change in the depth of the shell's Kohn–Sham level without a hole, and its final-state part is the rest, which is negative where the hole is better screened. Satellites, multiplets and vibrations are left out.", "method": "Plane-wave PAW DFT in VASP 6.6.1, in r²SCAN, RPBE and PBEsol, all on that one structure, with a cutoff of 450 eV, real-space projectors, Gaussian smearing of 0.15 eV, a Γ-centred 3×3 mesh, and the Coulomb kernel cut off across the vacuum. The PAW files are Ti_sv, N_GW, Hf_sv_GW, C and H. Each energy is the difference of two self-consistent total energies, with and without the hole (ΔSCF). The hole is spherical and has no spin, and the rest of the core is frozen. The runs have no spin. The electron goes to the Fermi level. Our own classical correction, for a charge and its mirror image with the calculated dipole, takes out the repulsion of the hole's periodic images. Charges are Bader's, from critic2, and count the hole's own. They're only a rough guide to a shift, since a hole makes its atom's basin swell, and the border between two atoms of one element moves easily. So a species' gain of Bader electrons overstates what the hole draws from the slab, most of all where its atom is bonded to the surface. A bond here is a distance within about 0.4 Å of the sum of two covalent radii.", "scale": "The calculation gives only differences, so each functional is made to match one measured line of each element, which no shift depends on: Hf 4f7/2 at 14.2 eV from the Fermi level in hafnium (as given by the X-Ray Data Booklet); N 1s at 405.52 eV in NH3 gas (as given by Jana and Herbert, 2023); C 1s at 290.84 eV in CH4 gas (as given by Wang and Chong, 2025); Ti 2p3/2 at 453.8 eV from the Fermi level in titanium (as given by the X-Ray Data Booklet).", "known_errors": "Our lab check was on faces of metals, clean and with atoms or small molecules. r²SCAN missed 19 measured shifts of the substrate's own top atoms by 0.07 eV on average, or 20% of their mean size (RPBE by 0.06 eV and PBEsol by 0.06 eV), and by 0.1 at most, and had the right sign in 15 of the 15 of 0.2 eV or more. It missed 34 binding energies by 0.20 eV on average, or 0.05% (RPBE by 0.26 eV and PBEsol by 0.27 eV), and by 0.7 at most. In a change of those from one species or surface to another it missed by 0.29 eV, or 23% of the changes' mean size. That met our own marks. It had no case like this one, with such a species on this sort of substrate, so these values' errors may be larger. A transition metal's own line in a compound is less sure: r²SCAN missed 6 measured shifts of Ti, Cr, Fe and Co between gases by 0.45 eV on average, or 18% (HSE06 by 0.30 eV). The scale of Hf and Ti is set in a metallic crystal, and carries over to other materials less well. On such scales r²SCAN's binding energies of gases were off from measurements by -0.1 to +0.1 eV for Sn, -1.2 to -0.3 eV for Ti, -1.1 to -0.3 eV for Cr, +0.3 to +0.4 eV for Fe and +0.2 to +0.9 eV for Co (at most 0.3%), and no other element was tested. A distance between such a line and another element's has that error too, and shifts between like compounds should be surer. On the molecules by which we chose the PAW files, r²SCAN's shifts differed on average from those of all-electron PySCF, whose whole core relaxes, by 0.04 eV for Hf (2%; 3 molecules; 0.25 eV in the final-state part alone), 0.04 eV for N (1%; 8 molecules; 0.02 eV in the final-state part alone), 0.05 eV for C (1%; 10 molecules; 0.03 eV in the final-state part alone) and 0.09 eV for Ti (3%; 3 molecules; 0.10 eV in the final-state part alone). In tests on Al, Cu or Ru, a line moved by 0.02 eV on average and 0.07 at most with the holes twice as far apart, at the same coverage (6 holes, in PBEsol); by 0.01 eV on average and 0.02 at most with a finer k-mesh (6 holes, in PBEsol); by 0.04 eV on average and 0.14 at most with a cutoff of 600 eV and exact projectors (6 holes, in r²SCAN). At the top of a tall species the holes' distance moved one by 0.11 eV. No thicker slab of a metal was tested. No shift of a surface species from a free molecule was checked against measurements, and such a one also has the error of the face's vacuum level. The lines are for this coverage, and include the field of the species in the other cells. In three PBEsol tests outside metals, a quarter of the coverage moved a line by 0.14 to 0.37 eV, or 14 to 27% of the species' change to the vacuum level. A line also depends on its structure: bonds 0.02 Å shorter moved one molecule's Hf 4f by 0.22 eV.", "doubts_on_the_structure": ["The program warned of the electronic state or energy of the lowest product (density in vacuum)."], "substrate": {"about": "Its own lines are of a hole in a supercell of 128 atoms of the bulk crystal, at the slab's calculated lattice. The scales' crystals have lattices of their own, so even a pure metal's line can differ a little from the one that sets its scale.", "binding_energy_eV": {"Ti 2p3/2": {"r²SCAN": 454.73, "RPBE": 454.75, "PBEsol": 454.76}, "N 1s": {"r²SCAN": 397.22, "RPBE": 397.22, "PBEsol": 397.43}}, "clean_face's_work_function_eV": {"r²SCAN": 2.71, "RPBE": 2.63, "PBEsol": 2.91}, "work_function_with_the_species_in_r²SCAN_eV": 2.24}, "lines": [{"line": "Hf 4f7/2", "atom": "Hf1", "which_is": "Hf in C6H18HfN3, bonded to 3 N, and to N of the surface", "atoms_like_it_with_itself": 1, "bond_lengths_ang": {"N": [2.03, 2.12, 2.12], "surface N": [2.06]}, "height_over_the_clean_face's_outermost_heavy_atom_ang": 2.2, "binding_energy_eV": {"r²SCAN": 15.53, "RPBE": 15.39, "PBEsol": 15.27}, "shifts": [{"from": "free Hf(NMe2)4's Hf bonded to 4 N", "eV": {"r²SCAN": -1.96, "RPBE": -1.99, "PBEsol": -1.74}, "initial-state_part_in_r²SCAN_eV": 0.77, "final-state_part_in_r²SCAN_eV": -2.73}], "in_r²SCAN": {"bader_charge_without_and_with_the_hole_e": [2.14, 1.86], "species'_gain_of_bader_electrons_with_the_hole": 1.11, "correction_for_the_hole's_images_already_included_eV": 0.0}}, {"line": "N 1s", "atom": "N2", "which_is": "N in C2H6N, bonded to 2 C, and to Ti of the surface", "atoms_like_it_with_itself": 1, "bond_lengths_ang": {"C": [1.44, 1.44], "surface Ti": [1.99]}, "height_over_the_clean_face's_outermost_heavy_atom_ang": 2.1, "doubt": "With a hole in every cell the work function is under 2 eV, so the species probably draws too many electrons. In one such test, putting the holes twice as far apart cut those by 30%, and the line by 0.11 eV.", "binding_energy_eV": {"r²SCAN": 398.01, "RPBE": 397.96, "PBEsol": 398.07}, "shifts": [{"from": "the substrate's own line", "eV": {"r²SCAN": 0.79, "RPBE": 0.74, "PBEsol": 0.64}, "initial-state_part_in_r²SCAN_eV": -0.26, "final-state_part_in_r²SCAN_eV": 1.05}, {"from": "free Hf(NMe2)4's N bonded to 2 C and Hf", "eV": {"r²SCAN": -2.24, "RPBE": -2.32, "PBEsol": -2.15}, "initial-state_part_in_r²SCAN_eV": -0.16, "final-state_part_in_r²SCAN_eV": -2.08}], "in_r²SCAN": {"bader_charge_without_and_with_the_hole_e": [-1.24, -1.19], "species'_gain_of_bader_electrons_with_the_hole": 0.57, "correction_for_the_hole's_images_already_included_eV": -0.02}}, {"line": "C 1s", "atom": "C3", "which_is": "C in C6H18HfN3, bonded to 3 H and N", "atoms_like_it_with_itself": 6, "bond_lengths_ang": {"H": [1.09, 1.1, 1.1], "N": [1.46]}, "height_over_the_clean_face's_outermost_heavy_atom_ang": 2.8, "doubt": "With a hole in every cell the work function is under 2 eV, so the species probably draws too many electrons. In one such test, putting the holes twice as far apart cut those by 30%, and the line by 0.11 eV.", "binding_energy_eV": {"r²SCAN": 286.72, "RPBE": 286.59, "PBEsol": 286.5}, "shifts": [{"from": "free Hf(NMe2)4's C bonded to 3 H and N (the mean of 8 such atoms, at 290.92 eV in r²SCAN, which lie from 290.85 to 290.98)", "eV": {"r²SCAN": -1.49, "RPBE": -1.63, "PBEsol": -1.49}, "initial-state_part_in_r²SCAN_eV": 0.55, "final-state_part_in_r²SCAN_eV": -2.04}], "in_r²SCAN": {"bader_charge_without_and_with_the_hole_e": [0.32, -0.82], "species'_gain_of_bader_electrons_with_the_hole": 0.66, "range_of_the_like_atoms'_initial-state_shifts_from_this_one_eV": [-0.26, 0.39], "correction_for_the_hole's_images_already_included_eV": -0.01}}, {"line": "N 1s", "atom": "N4", "which_is": "N in C6H18HfN3, bonded to 2 C and Hf, and to Ti of the surface", "atoms_like_it_with_itself": 2, "bond_lengths_ang": {"C": [1.46, 1.46], "Hf": [2.12], "surface Ti": [2.36]}, "height_over_the_clean_face's_outermost_heavy_atom_ang": 2.3, "doubt": "With a hole in every cell the work function is under 2 eV, so the species probably draws too many electrons. In one such test, putting the holes twice as far apart cut those by 30%, and the line by 0.11 eV.", "binding_energy_eV": {"r²SCAN": 399.35, "RPBE": 399.28, "PBEsol": 399.37}, "shifts": [{"from": "the substrate's own line", "eV": {"r²SCAN": 2.13, "RPBE": 2.06, "PBEsol": 1.94}, "initial-state_part_in_r²SCAN_eV": 0.94, "final-state_part_in_r²SCAN_eV": 1.19}, {"from": "free Hf(NMe2)4's N bonded to 2 C and Hf", "eV": {"r²SCAN": -0.9, "RPBE": -1.0, "PBEsol": -0.85}, "initial-state_part_in_r²SCAN_eV": 1.04, "final-state_part_in_r²SCAN_eV": -1.94}], "in_r²SCAN": {"bader_charge_without_and_with_the_hole_e": [-1.32, -1.22], "species'_gain_of_bader_electrons_with_the_hole": 0.64, "range_of_the_like_atoms'_initial-state_shifts_from_this_one_eV": [0.0, 0.05], "correction_for_the_hole's_images_already_included_eV": -0.02}}, {"line": "N 1s", "atom": "N5", "which_is": "N in C6H18HfN3, bonded to 2 C and Hf", "atoms_like_it_with_itself": 1, "bond_lengths_ang": {"C": [1.44, 1.46], "Hf": [2.03]}, "height_over_the_clean_face's_outermost_heavy_atom_ang": 3.5, "doubt": "With a hole in every cell the work function is under 2 eV, so the species probably draws too many electrons. In one such test, putting the holes twice as far apart cut those by 30%, and the line by 0.11 eV.", "binding_energy_eV": {"r²SCAN": 399.19, "RPBE": 399.13, "PBEsol": 399.2}, "shifts": [{"from": "the substrate's own line", "eV": {"r²SCAN": 1.97, "RPBE": 1.91, "PBEsol": 1.76}, "initial-state_part_in_r²SCAN_eV": 0.59, "final-state_part_in_r²SCAN_eV": 1.38}, {"from": "free Hf(NMe2)4's N bonded to 2 C and Hf", "eV": {"r²SCAN": -1.06, "RPBE": -1.14, "PBEsol": -1.03}, "initial-state_part_in_r²SCAN_eV": 0.7, "final-state_part_in_r²SCAN_eV": -1.76}], "in_r²SCAN": {"bader_charge_without_and_with_the_hole_e": [-1.32, -1.2], "species'_gain_of_bader_electrons_with_the_hole": 0.71, "correction_for_the_hole's_images_already_included_eV": -0.06}}, {"line": "C 1s", "atom": "C6", "which_is": "C in C2H6N, bonded to 3 H and N", "atoms_like_it_with_itself": 2, "bond_lengths_ang": {"H": [1.09, 1.1, 1.11], "N": [1.44]}, "height_over_the_clean_face's_outermost_heavy_atom_ang": 3.0, "doubt": "With a hole in every cell the work function is under 2 eV, so the species probably draws too many electrons. In one such test, putting the holes twice as far apart cut those by 30%, and the line by 0.11 eV.", "binding_energy_eV": {"r²SCAN": 286.21, "RPBE": 286.11, "PBEsol": 286.03}, "shifts": [{"from": "free Hf(NMe2)4's C bonded to 3 H and N (the mean of 8 such atoms, at 290.92 eV in r²SCAN, which lie from 290.85 to 290.98)", "eV": {"r²SCAN": -2.0, "RPBE": -2.11, "PBEsol": -1.96}, "initial-state_part_in_r²SCAN_eV": -0.04, "final-state_part_in_r²SCAN_eV": -1.96}], "in_r²SCAN": {"bader_charge_without_and_with_the_hole_e": [0.44, -0.75], "species'_gain_of_bader_electrons_with_the_hole": 0.6, "range_of_the_like_atoms'_initial-state_shifts_from_this_one_eV": [0.0, 0.07], "correction_for_the_hole's_images_already_included_eV": -0.03}}, {"line": "Ti 2p3/2", "atom": "Ti7", "which_is": "surface Ti bonded to 5 N, and to N of the species", "atoms_like_it_with_itself": 2, "bond_lengths_ang": {"N": [2.03, 2.09, 2.12, 2.13, 2.22], "species N": [2.36]}, "height_over_the_clean_face's_outermost_heavy_atom_ang": -0.1, "binding_energy_eV": {"r²SCAN": 454.68, "RPBE": 454.69, "PBEsol": 454.69}, "shifts": [{"from": "the substrate's own line", "eV": {"r²SCAN": -0.04, "RPBE": -0.07, "PBEsol": -0.07}, "initial-state_part_in_r²SCAN_eV": -0.04, "final-state_part_in_r²SCAN_eV": 0.0}], "in_r²SCAN": {"bader_charge_without_and_with_the_hole_e": [1.79, 1.42], "correction_for_the_hole's_images_already_included_eV": 0.0}}, {"line": "Ti 2p3/2", "atom": "Ti8", "which_is": "surface Ti bonded to 5 N, and to N of the species", "atoms_like_it_with_itself": 1, "bond_lengths_ang": {"N": [2.12, 2.13, 2.13, 2.14, 2.29], "species N": [1.99]}, "height_over_the_clean_face's_outermost_heavy_atom_ang": 0.2, "binding_energy_eV": {"r²SCAN": 455.23, "RPBE": 455.18, "PBEsol": 455.16}, "shifts": [{"from": "the substrate's own line", "eV": {"r²SCAN": 0.51, "RPBE": 0.43, "PBEsol": 0.4}, "initial-state_part_in_r²SCAN_eV": 0.49, "final-state_part_in_r²SCAN_eV": 0.02}], "in_r²SCAN": {"bader_charge_without_and_with_the_hole_e": [1.96, 1.58], "correction_for_the_hole's_images_already_included_eV": 0.0}}, {"line": "N 1s", "atom": "N9", "which_is": "surface N bonded to 5 Ti, and to Hf of the species", "atoms_like_it_with_itself": 1, "bond_lengths_ang": {"Ti": [2.14, 2.21, 2.22, 2.22, 2.23], "species Hf": [2.06]}, "height_over_the_clean_face's_outermost_heavy_atom_ang": 0.1, "binding_energy_eV": {"r²SCAN": 397.51, "RPBE": 397.49, "PBEsol": 397.68}, "shifts": [{"from": "the substrate's own line", "eV": {"r²SCAN": 0.29, "RPBE": 0.27, "PBEsol": 0.24}, "initial-state_part_in_r²SCAN_eV": 0.24, "final-state_part_in_r²SCAN_eV": 0.05}], "in_r²SCAN": {"bader_charge_without_and_with_the_hole_e": [-1.9, -1.57], "correction_for_the_hole's_images_already_included_eV": 0.0}}], "agreement_of_the_functionals": {"shifts_whose_sign_they_agree_on": 11, "shifts_whose_sign_they_disagree_on": 0, "other_shifts_within_0.1_eV_of_zero_in_one_or_more": 1, "their_mean_span": "0.14 eV, or 11% of the shifts' mean size"}, "clean_face's_top_atoms'_binding_energies_in_r²SCAN_eV": ["N bonded to 5 Ti, 0.0 Å deep: 396.83", "Ti bonded to 5 N, 0.2 Å deep: 454.80", "N bonded to 6 Ti, 2.2 Å deep: 397.44", "Ti bonded to 6 N, 2.2 Å deep: 454.55"], "structure": {"about": "In Å, with z along the outward normal. The atoms with lines are numbered, and the rest of the species and the slab's nearest atoms follow.", "cell_ang": [[10.77, 0.0, 0.0], [0.0, 10.77, 0.0], [0.0, 0.0, 22.0]], "atoms": ["Hf1 0.00 0.00 0.00", "N2 -2.69 4.22 -0.03", "C3 -2.78 -1.37 0.61", "N4 -2.11 -0.17 0.12", "N5 0.82 1.32 1.30", "C6 -1.52 4.22 0.82", "Ti7 -1.94 -0.14 -2.23", "Ti8 -2.66 4.03 -2.01", "N9 0.24 0.27 -2.03", "C 1.70 2.47 1.40", "C 0.32 0.91 2.60", "H 1.19 3.32 1.87", "H 2.59 2.24 2.00", "H 2.02 2.77 0.40", "H 1.14 0.64 3.29", "H -0.33 0.02 2.52", "H -0.28 1.69 3.08", "C -3.78 4.87 0.65", "H -4.72 4.72 0.11", "H -3.93 4.47 1.66", "H -3.62 5.96 0.75", "H -1.71 3.70 1.78", "H -1.19 5.24 1.08", "H -0.68 3.71 0.34", "C 2.22 -1.88 0.73", "N 0.87 -1.93 0.16", "C 0.21 -3.12 0.69", "H 2.75 -0.97 0.41", "H 2.82 -2.74 0.39", "H 2.19 -1.91 1.82", "H -0.76 -3.27 0.22", "H 0.82 -4.01 0.47", "H 0.06 -3.07 1.78", "C -2.82 0.99 0.66", "H -2.36 -2.27 0.16", "H -2.72 -1.47 1.71", "H -3.85 -1.33 0.35", "H -2.39 1.93 0.33", "H -3.87 0.98 0.32", "H -2.85 0.96 1.76", "N -3.93 -0.54 -2.20", "N -1.82 -0.12 -4.32", "N -2.24 1.95 -2.21", "N -4.73 3.61 -2.20", "N -3.07 6.11 -2.23", "N -1.41 -2.21 -2.17", "Ti 0.23 0.26 -4.18", "N -0.57 4.44 -2.19", "Ti 0.72 -1.88 -2.22", "Ti -0.17 2.44 -2.31", "Ti 2.40 0.73 -2.31", "N -2.65 4.02 -4.30", "N 1.91 2.78 -2.17", "Ti -5.13 5.67 -2.33", "N 2.76 -1.37 -2.21", "N 1.10 -3.89 -2.19", "Ti -4.33 1.55 -2.33", "Ti -3.50 -2.62 -2.34", "Ti -1.00 6.48 -2.34", "Ti 3.18 -3.45 -2.34", "Ti -3.86 -0.53 -4.33", "Ti -1.39 -2.18 -4.31", "Ti -2.23 1.96 -4.32", "Ti -4.68 3.61 -4.34"]}, "run_times": ["the ground state of a slab in VASP, in PBEsol and then RPBE and then r²SCAN (141 atoms): 2,630 s on 16 vCPUs (Intel Xeon).", "a core hole of a slab in VASP, in PBEsol and then RPBE and then r²SCAN, 9 runs (141 atoms): 2,583 to 6,118 s each on 16 vCPUs (AMD EPYC, Intel Xeon)."]}